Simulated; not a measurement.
{"formula": "MgGeB2O6", "space_group": "C2/c", "property": "phonon spectrum", "method": {"name": "harmonic phonons by finite displacements in r²SCAN", "program": "The DFT code for the forces and phonopy 4.13 for the interpolation, with our own scripts for the force constants and sums", "known_error": "In our tests of r²SCAN on insulators without moments, the highest optical frequency at Γ, without any longitudinal shift, was typically 1.3% from the measured one (91 crystals) and the entropy at 298 K 1.2% (62), with nine in ten within about 6 and 4%, but one soft polar mode was 30% too low."}, "notes": ["The force constants are from frozen waves at 6 distinct wavevectors, on a superlattice that is at least 10 Å across.", "The LO–TO splitting is from Born charges and ε∞ found by perturbation theory with r²SCAN.", "The optical frequencies at Γ are without the shift of the longitudinal modes.", "The sums over the modes are given whether or not the crystal survives to each temperature, and leave out anharmonicity and thermal expansion.", "An instability between the calculated wavevectors could be missed, as could a weak one to a uniform strain.", "The Debye temperature is that of a Debye spectrum with the same mean frequency, and can lie far from the usual one, which rests on the sound waves.", "The dispersion's lines are in the reciprocal axes of the conventional cell, and run from Γ up to the wave that doubles the primitive cell. A point with * is interpolated, which is least sure for the lowest branches, and can make a real mode imaginary. At ζ = 0 the longitudinal modes have their shift for that direction.", "Wavevectors q are in the reciprocal axes of the conventional cell.", "The remaining notes are on the crystal's structure and ground state.", "The gap in r²SCAN is typically 20 to 30% too narrow, by our tests."], "caution": "The crystal's structure or ground state is in some doubt; see the notes after the results.", "values": {"has_imaginary_modes": false, "highest_frequency_cm-1": 1252, "optical_frequencies_at_gamma_cm-1": [149, 185, 195, 221, 225, 230, 251, 270, 270, 303, 324, 343, 348, 360, 362, 380, 395, 400, 418, 419, 438, 439, 447, 459, 472, 493, 497, 529, 530, 563, 568, 598, 608, 648, 649, 652, 654, 681, 692, 698, 730, 743, 754, 828, 831, 859, 864, 885, 900, 989, 989, 1000, 1042, 1072, 1073, 1090, 1152], "highest_longitudinal_frequency_at_gamma_cm-1": 1238, "frequencies_at_zone_boundary_cm-1": {"q = (1/2, 1/2, 0)": [127, 128, 147, 154, 189, 198, 216, 228, 234, 269, 273, 284, 316, 320, 322, 329, 353, 360, 383, 387, 394, 419, 420, 424, 440, 460, 465, 473, 490, 520, 546, 548, 564, 577, 607, 612, 621, 633, 647, 652, 690, 699, 722, 740, 741, 745, 831, 842, 858, 866, 911, 928, 982, 996, 1006, 1046, 1077, 1078, 1127, 1226], "q = (1/2, 1/2, 1/2)": [135, 147, 169, 171, 207, 212, 232, 238, 256, 259, 272, 286, 294, 329, 331, 343, 356, 370, 382, 384, 387, 398, 407, 419, 438, 446, 468, 471, 479, 515, 517, 524, 550, 563, 571, 576, 650, 664, 680, 680, 716, 723, 737, 740, 768, 784, 809, 811, 881, 884, 902, 926, 998, 1003, 1025, 1032, 1070, 1072, 1127, 1157], "q = (0, 0, 1/2)": [137, 137, 157, 157, 185, 185, 223, 223, 263, 263, 284, 284, 299, 299, 328, 328, 378, 378, 389, 389, 409, 409, 415, 415, 437, 437, 461, 461, 500, 500, 522, 522, 554, 554, 579, 579, 644, 644, 678, 678, 730, 730, 740, 740, 753, 753, 842, 842, 887, 887, 900, 900, 1011, 1011, 1033, 1033, 1079, 1079, 1121, 1121], "q = (1, 0, 0)": [147, 149, 161, 165, 198, 216, 218, 226, 250, 271, 272, 280, 313, 321, 330, 348, 355, 361, 377, 380, 387, 409, 416, 423, 441, 454, 460, 479, 487, 488, 558, 567, 570, 581, 594, 596, 619, 620, 641, 656, 703, 710, 726, 733, 744, 760, 833, 849, 858, 875, 890, 963, 974, 977, 1012, 1039, 1054, 1075, 1109, 1252], "q = (1, 0, 1/2)": [175, 175, 183, 183, 190, 190, 233, 233, 271, 271, 286, 286, 317, 317, 339, 339, 357, 357, 363, 363, 371, 371, 430, 430, 444, 444, 472, 472, 501, 501, 508, 508, 569, 569, 575, 575, 662, 662, 694, 694, 708, 708, 734, 734, 782, 782, 810, 810, 875, 875, 906, 906, 977, 977, 1030, 1030, 1104, 1104, 1139, 1139]}, "dispersion_cm-1": {"(ζ, 0, 0)": {"ζ = 0": [0, 0, 0, 149, 185, 195, 225, 230, 233, 252, 270, 270, 303, 324, 348, 358, 362, 369, 380, 400, 418, 419, 424, 438, 447, 452, 459, 472, 497, 529, 530, 534, 563, 569, 598, 608, 648, 649, 652, 654, 681, 698, 711, 730, 752, 754, 828, 831, 859, 864, 885, 901, 989, 989, 1039, 1042, 1072, 1090, 1152, 1237], "ζ = 1/2*": [100, 104, 151, 170, 191, 200, 209, 238, 238, 246, 273, 283, 294, 316, 327, 337, 359, 372, 377, 387, 392, 421, 427, 437, 448, 454, 457, 478, 491, 518, 544, 554, 571, 571, 595, 607, 617, 639, 644, 655, 698, 708, 709, 737, 744, 761, 828, 843, 858, 872, 888, 927, 976, 1000, 1008, 1046, 1069, 1077, 1134, 1247], "ζ = 1": [147, 149, 161, 165, 198, 216, 218, 226, 250, 271, 272, 280, 313, 321, 330, 348, 355, 361, 377, 380, 387, 409, 416, 423, 441, 454, 460, 479, 487, 488, 558, 567, 570, 581, 594, 596, 619, 620, 641, 656, 703, 710, 726, 733, 744, 760, 833, 849, 858, 875, 890, 963, 974, 977, 1012, 1039, 1054, 1075, 1109, 1252]}, "(0, ζ, 0)": {"ζ = 0": [0, 0, 0, 149, 185, 195, 221, 225, 230, 251, 270, 303, 324, 327, 343, 348, 360, 362, 380, 395, 400, 419, 433, 439, 447, 459, 468, 472, 493, 504, 530, 556, 563, 568, 598, 611, 648, 649, 652, 654, 681, 692, 698, 730, 743, 754, 831, 844, 859, 864, 901, 975, 989, 1001, 1017, 1042, 1072, 1073, 1090, 1216], "ζ = 1/2*": [106, 109, 164, 164, 183, 194, 218, 227, 234, 258, 272, 290, 312, 313, 330, 333, 364, 372, 380, 398, 403, 418, 420, 441, 445, 449, 458, 459, 492, 501, 554, 560, 565, 569, 602, 613, 623, 625, 647, 651, 693, 702, 714, 741, 744, 748, 830, 844, 860, 862, 901, 974, 975, 990, 1009, 1053, 1063, 1081, 1096, 1228], "ζ = 1": [147, 149, 161, 165, 198, 216, 218, 226, 250, 271, 272, 280, 313, 321, 330, 348, 355, 361, 377, 380, 387, 409, 416, 423, 441, 454, 460, 479, 487, 488, 558, 567, 570, 581, 594, 596, 619, 620, 641, 656, 703, 710, 726, 733, 744, 760, 833, 849, 858, 875, 890, 963, 974, 977, 1012, 1039, 1054, 1075, 1109, 1252]}, "(0, 0, ζ)": {"ζ = 0": [0, 0, 0, 149, 185, 195, 221, 225, 230, 252, 270, 270, 303, 324, 343, 348, 361, 362, 380, 400, 408, 418, 419, 438, 439, 447, 459, 472, 496, 497, 529, 530, 563, 573, 598, 608, 649, 652, 654, 681, 689, 698, 730, 740, 754, 828, 831, 858, 864, 878, 885, 901, 989, 989, 1038, 1042, 1072, 1090, 1124, 1152], "ζ = 1/4*": [89, 98, 144, 148, 181, 195, 212, 231, 245, 255, 273, 279, 294, 303, 327, 348, 357, 371, 378, 383, 407, 409, 423, 431, 438, 462, 462, 485, 495, 513, 517, 542, 543, 560, 577, 602, 631, 660, 662, 677, 704, 717, 737, 738, 751, 798, 836, 849, 879, 882, 885, 907, 999, 1007, 1026, 1046, 1069, 1087, 1119, 1142], "ζ = 1/2": [137, 137, 157, 157, 185, 185, 223, 223, 263, 263, 284, 284, 299, 299, 328, 328, 378, 378, 389, 389, 409, 409, 415, 415, 437, 437, 461, 461, 500, 500, 522, 522, 554, 554, 579, 579, 644, 644, 678, 678, 730, 730, 740, 740, 753, 753, 842, 842, 887, 887, 900, 900, 1011, 1011, 1033, 1033, 1079, 1079, 1121, 1121]}}, "density_of_states": {"bin_width_cm-1": 100, "percent_of_modes": [1, 8, 12, 14, 14, 11, 8, 9, 8, 5, 7, 3, 1]}, "mean_frequency_cm-1": 565, "mean_frequency_by_element_cm-1": {"Mg": 368, "Ge": 274, "B": 803, "O": 567}, "debye_temperature_of_the_mean_frequency_K": 1083, "widest_gap_cm-1": 0, "zero_point_energy_meV_per_atom": 105.0, "vibrational_free_energy_meV_per_atom": {"50 K": 105, "100 K": 105, "200 K": 101, "298 K": 92, "600 K": 38, "1000 K": -84}, "vibrational_entropy_J_per_K_mol_atoms": {"50 K": 0.2, "100 K": 1.5, "200 K": 5.9, "298 K": 10.7, "600 K": 23.3, "1000 K": 34.7}, "isochoric_heat_capacity_J_per_K_mol_atoms": {"50 K": 0.7, "100 K": 3.5, "200 K": 9.8, "298 K": 14.4, "600 K": 21.0, "1000 K": 23.3}, "isochoric_specific_heat_at_298_K_J_per_g_K": 0.672, "mean_on_site_force_constant_N_per_m": {"Mg": 218, "Ge": 474, "B": 460, "O": 361}, "rms_displacement_along_one_axis_at_298_K_Å": {"Mg": 0.063, "Ge": 0.056, "B": 0.061, "O": 0.063}, "rms_displacement_along_one_axis_at_0_K_Å": {"Mg": 0.046, "Ge": 0.034, "B": 0.05, "O": 0.049}, "rms_displacement_by_axis_at_298_K_Å": {"Mg": {"a": 0.069, "b": 0.062, "c": 0.058}, "Ge": {"a": 0.062, "b": 0.057, "c": 0.054}, "B": {"a": 0.058, "b": 0.061, "c": 0.067}, "O": {"a": 0.064, "b": 0.066, "c": 0.063}}}, "structure": {"cell": {"a": 9.247, "b": 8.187, "c": 5, "beta": 113.12}, "sites": [["Mg", "4e", 0, 0.1002, 0.25], ["Ge", "4e", 0, 0.7203, 0.25], ["B", "8f", 0.2068, 0.4199, 0.1703], ["O", "8f", 0.1107, 0.2769, 0.136], ["O", "8f", 0.1243, 0.1026, 0.6854], ["O", "8f", 0.1588, 0.4535, 0.8357]], "relaxed_in": "r²SCAN", "starting_structure": "a calculated one from the Alexandria database"}, "ground_state": {"method": "r²SCAN", "program": "dft", "energy_above_hull_meV_per_atom": 88, "magnetic_order": "none"}, "notes_on_the_results": {"notes": ["The zone's boundary is listed only where a wave doubles the cell. The softest mode there has 48% of its kinetic energy on Ge and 40% on O. O moves furthest.", "The spectrum has no gap wider than 6 cm⁻¹.", "The remaining notes are on the crystal's structure and ground state.", "The crystal lies 88 meV per atom above another structure of this formula, one from Alexandria in space group R-3."]}, "run_times": {"this_property": ["r²SCAN single point, 33 runs (20 atoms, 64 k-points): 22 to 33 s each on 4 vCPUs (Intel Xeon), summing to 13 min.", "r²SCAN single point, 106 runs (40 atoms, 32 k-points): 9 to 28 s each on 16 vCPUs (Intel Xeon), summing to 26 min.", "r²SCAN DFPT permittivity and Born charges with their ground state (20 atoms, 60 k-points, further k-points of its own for the field's response): 11 s on 16 vCPUs (Intel Xeon).", "phonopy, phonon spectrum and thermal properties from given force constants (20 atoms): 8 s on 4 vCPUs (AMD EPYC).", "phonopy, phonon density of states from given force constants (20 atoms): 4 s on 4 vCPUs (AMD EPYC).", "phonopy, phonon dispersion from given force constants (20 atoms): 2 s on 4 vCPUs (AMD EPYC).", "Together these used 7.9 vCPU-hours."]}}